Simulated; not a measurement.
{"formula": "Pd5Ga", "space_group": "C2/m", "property": "orbital make-up of the electronic states", "method": {"name": "r²SCAN, with Löwdin's projections of the states", "program": "our DFT code", "known_error": "In our tests on 61 crystals, our DFT code and VASP agreed within 0.05 eV on a centre and 1 point on a share nine times in ten, but another choice of orbitals often changes a share by 10 to 60% of itself, and typically moves a centre by 0.1 eV, or by 0.3 for an early metal's d and 0.7 for a metal's p."}, "notes": ["Our DFT code projects the states on free atoms' orbitals, made orthogonal by Löwdin's method, and our own script averages over energy, so counts and shares are approximate.", "A shell's centre is the mean energy of the middle 80% of its filled states, over all its element's atoms, and its marks are the means around their 10% and 90% points. Its count includes its share of the bonds, so a formally empty shell has one too.", "Energies are from the Fermi level, and states are counted down to −12 eV, or −17 for Ga 4s and Ga 4p. A shell may have gaps between its marks, so its centre is a mean and needn't be a level. Weight in a distant band can pull a mark far out, and the centre too.", "Densities of states are of both spins, and are converged to about 5%, except beside narrow peaks and in dips. Those at the Fermi level are averaged over about 0.1 eV, so beside a steep edge they take in its tail.", "The rest of the states lies in shells that aren't named, such as most elements' outer s, or in no orbital, as between the atoms. Most metals' empty p shells aren't projected on, so their neighbours' counts and shares take in part of that weight."], "caution": "The crystal's structure or ground state is in some doubt; see the notes after the results.", "values": {"filled_shells": {"Pd 4d": {"electrons_per_atom": 9.3, "centre_eV": -2.61, "lower_mark_eV": -4.6, "upper_mark_eV": -0.7}, "Ga 4s": {"electrons_per_atom": 1.1, "centre_eV": -7.13, "lower_mark_eV": -8.3, "upper_mark_eV": -2.0}, "Ga 4p": {"electrons_per_atom": 2.0, "centre_eV": -3.85, "lower_mark_eV": -5.4, "upper_mark_eV": -1.3}}, "states_at_the_fermi_level_per_eV_per_atom": 0.63, "mean_states_per_eV_per_atom_in_ranges_from_the_fermi_level": {"−1.5 to 0 eV": 1.51, "−0.3 to 0 eV": 1.04, "0 to 0.3 eV": 0.49, "0 to 1.5 eV": 0.36}, "shares_at_the_fermi_level_percent": {"Pd 4d": 85, "Ga 4p": 5, "Ga 4s": 3, "the rest": 8}, "states_at_the_fermi_level_per_eV_per_atom_of_its_element": {"Pd 4d": 0.64, "Ga 4s": 0.095, "Ga 4p": 0.18}}, "structure": {"cell": {"a": 8.854, "b": 4.023, "c": 5.463, "beta": 114.4}, "sites": [["Pd", "2a", 0, 0, 0], ["Pd", "4i", 0.32, 0, 0.6745], ["Pd", "4i", 0.3479, 0, 0.1927], ["Ga", "2c", 0, 0, 0.5]], "relaxed_in": "r²SCAN", "starting_structure": "a calculated one from the Alexandria database"}, "ground_state": {"method": "r²SCAN", "program": "our DFT code", "energy_above_hull_meV_per_atom": 25, "magnetic_order": "none"}, "notes_on_the_results": {"notes": ["Within 1.5 eV of the Fermi level the density of states, per eV and atom and averaged over about 0.1 eV, is highest (1.84) at −1.35 eV. Within 1.5 eV of the Fermi level it is lowest (0.27) at the upper end of that range.", "The remaining notes are on the crystal's structure and ground state.", "The crystal lies 25 meV per atom above another structure of this formula, one built by analogy with a form of Pd₅Al, in space group Pnma."]}, "run_times": {"this_property": ["Our DFT code, r²SCAN single point with density of states (6 atoms, 700 k-points, 4,212-point k-mesh for the density of states): 24 s on 16 vCPUs (AMD EPYC)."]}}